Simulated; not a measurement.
{"formula": "PCl3", "space_group": "Pnma", "property": "band gap", "method": {"name": "HSE06, without phonons or spin–orbit coupling, but for the values that name the coupling", "program": "dft", "known_error": "In our tests on crystals of molecules or rare-gas atoms, HSE06's gap was 2 to 4.6 eV narrower than our G₀W₀'s and 3.8 narrower than one measured band gap, though 0.3 above one edge of absorption."}, "notes": ["HSE06's band edges were sought on its k-mesh, at points where the ground state's bands lie at or near their edges, and where its own levels pointed to a narrower gap. So a place that symmetry doesn't fix is usually taken from those bands, and is only rough.", "Coordinates of k are in the reciprocal axes of the conventional cell."], "values": {"band_gap_eV": 4.88, "gap_type": "indirect, but nearly direct", "valence_top_at": "near k = (0, 0.17, 0)", "conduction_bottom_at": "zone-boundary point k = (0, 0.5, 0.5)", "least_direct_gap_eV": 4.9, "least_direct_gap_at": "Γ", "band_gap_with_spin_orbit_eV": 4.88}, "structure": {"cell": {"a": 7.79, "b": 9.331, "c": 6.063}, "sites": [["P", "4c", 0.0133, 0.25, 0.0744], ["Cl", "4c", 0.1994, 0.25, 0.8329], ["Cl", "8d", 0.096, 0.0805, 0.2646]], "relaxed_in": "r²SCAN+rVV10", "starting_structure": "a calculated one from the Materials Project"}, "ground_state": {"method": "r²SCAN+rVV10", "program": "dft", "energy_above_hull_meV_per_atom": 0, "band_gap_eV": 4.02, "magnetic_order": "none"}, "notes_on_the_results": {"notes": ["Spin–orbit coupling doesn't change the gap in r²SCAN on this structure, and so is taken not to change HSE06's."]}, "run_times": {"this_property": ["HSE06 single point with band energies (16 atoms, 12 k-points, bands at 7 k-points): 11 s on 16 vCPUs (AMD EPYC).", "r²SCAN single point, 2 runs (16 atoms): 8 s (24 k-points) and 14 s (90 k-points) on 4 vCPUs (AMD EPYC).", "r²SCAN single point with band energies (16 atoms, 24 k-points, bands at 58 k-points): 8 s on 16 vCPUs (AMD EPYC).", "r²SCAN single point with band energies, 2 runs (16 atoms, 24 k-points): 10 s (bands at 10 k-points) and 14 s (bands at 19 k-points) on 4 vCPUs (AMD EPYC).", "r²SCAN+SOC single point with band energies (16 atoms, 24 k-points, with a search for the band edges over many further k-points): 13 s on 16 vCPUs (AMD EPYC).", "Together these used 12 vCPU-minutes.", "Of these, the runs added for a study of the band edges with spin–orbit coupling (methods run: r²SCAN, r²SCAN+SOC) used 8.7 vCPU-minutes.", "A calculation may also rest on runs that weren't added for it."]}}